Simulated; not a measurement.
{"series": "A film of a wurtzite-type crystal (0001), 8 cation planes thick, at the polar bulk's lattice, between Ni(111) electrodes", "what_changes": "the film", "about": "These values are gathered from the members' own records, and the series may have further members that aren't given here. A pair of members is compared in the methods that have both. The methods disagree on it if two put it in opposite orders, each by more than any stated margin, and it's otherwise too close to tell if one is within that margin. Signs are counted likewise. A percentage is null where the mean size is within the margin. Agreement between methods doesn't show that they're right.", "quantities": [{"quantity": "the electron barrier at the top electrode, with the polarisation pointing towards it, with HSE06's band edges, in eV", "methods_and_checks": ["Each is a shorted, periodic stack at 0 K, relaxed in r²SCAN+rVV10 in VASP from one domain, with interfaces that the learned potential PET-MAD proposed. The other methods are single points on that structure. The electrodes are strained onto the film, by amounts and in cells that can differ between members. An alloy is one ordered arrangement. A stack with an electrode of pure Fe, Co or Ni has collinear spin, and any other has no spin, even if it's magnetic. A barrier is the distance from the Fermi level to the film's band edge, extrapolated to its outermost cations along the straight line of the electrostatic potential at its middle's atoms, whose slope is the field. In a polar (001) fluorite that line is fitted with a tail from each face, which falls to 31% a plane, so its field is the one that the middle would have without the faces' distortions. The values with HSE06's edges are r²SCAN+rVV10's, moved by HSE06's shift of the edge in the film's bulk, so for one bulk their changes are r²SCAN+rVV10's own. These ideal interfaces miss our marks against measured ones, which are rough, oxidised and full of defects. Our 52 barriers with HSE06's edges are a mean of 0.6 eV (28%) off, counting three that we couldn't calculate as wholly wrong, and their changes between electrodes 0.47 eV (94%), with 71% of signs right. In GaN the Fermi level always came out too near the valence band, by up to 1.2 eV. In our own tests, HSE06 in the whole stack differed from its edges alone by a mean of 0.15 eV, and by up to 0.7 (25%). An electrode twice as thick moved two stacks' barriers by up to 0.07 eV (3%), and Quantum ESPRESSO matched VASP's PBEsol barriers to a mean of 0.01 eV (under 1%). Faces of nearly the same energy can have very different barriers, and the search can miss a lower one. Between HfO₂, Hf₀.₅Zr₀.₅O₂ and ZrO₂ on one electrode, beyond the usual shift between those films, 30% of the barriers differed by over 0.25 eV (14% of their mean), and the worst by 2.5 eV, which can reverse the change on switching. So such a difference may come from the face that was found, and not from the film or electrode."], "members": [{"member": "AlN", "note": "Its cell has 33 Å², with an electrode strained by up to 4%.", "HSE06's edges on r²SCAN+rVV10's line-up": 3.26}, {"member": "Al₀.₆₇Sc₀.₃₃N", "note": "Its cell has 83 Å², with an electrode strained by up to 0%.", "HSE06's edges on r²SCAN+rVV10's line-up": 1.98}, {"member": "Al₀.₇₅Sc₀.₂₅N", "note": "Its cell has 36 Å², with an electrode strained by up to 1%.", "HSE06's edges on r²SCAN+rVV10's line-up": 2.69}, {"member": "Al₀.₇₅Y₀.₂₅N", "note": "Its cell has 37 Å², with an electrode strained by up to 3%.", "HSE06's edges on r²SCAN+rVV10's line-up": 1.97}, {"member": "Al₀.₈₆Sc₀.₁₄N", "note": "Its cell has 61 Å², with an electrode strained by up to 1%.", "HSE06's edges on r²SCAN+rVV10's line-up": 2.6}, {"member": "GaN", "note": "Its cell has 35 Å², with an electrode strained by up to 2%. The film is reconstructed at the face that the polarisation points towards, which can move a barrier by several tenths of an eV.", "HSE06's edges on r²SCAN+rVV10's line-up": 1.78}, {"member": "ZnO", "note": "Its cell has 36 Å², with an electrode strained by up to 1%. It has doubts on carriers that may spill into the film in r²SCAN+rVV10.", "HSE06's edges on r²SCAN+rVV10's line-up": 0.77}]}, {"quantity": "the electron barrier at the top electrode, with the polarisation pointing towards it, in eV", "methods_and_checks": ["Each is a shorted, periodic stack at 0 K, relaxed in r²SCAN+rVV10 in VASP from one domain, with interfaces that the learned potential PET-MAD proposed. The other methods are single points on that structure. The electrodes are strained onto the film, by amounts and in cells that can differ between members. An alloy is one ordered arrangement. A stack with an electrode of pure Fe, Co or Ni has collinear spin, and any other has no spin, even if it's magnetic. A barrier is the distance from the Fermi level to the film's band edge, extrapolated to its outermost cations along the straight line of the electrostatic potential at its middle's atoms, whose slope is the field. In a polar (001) fluorite that line is fitted with a tail from each face, which falls to 31% a plane, so its field is the one that the middle would have without the faces' distortions. These ideal interfaces miss our marks against measured ones, which are rough, oxidised and full of defects. Our 52 barriers with HSE06's edges are a mean of 0.6 eV (28%) off, counting three that we couldn't calculate as wholly wrong, and their changes between electrodes 0.47 eV (94%), with 71% of signs right. In GaN the Fermi level always came out too near the valence band, by up to 1.2 eV. In our own tests, HSE06 in the whole stack differed from its edges alone by a mean of 0.15 eV, and by up to 0.7 (25%). An electrode twice as thick moved two stacks' barriers by up to 0.07 eV (3%), and Quantum ESPRESSO matched VASP's PBEsol barriers to a mean of 0.01 eV (under 1%). Faces of nearly the same energy can have very different barriers, and the search can miss a lower one. Between HfO₂, Hf₀.₅Zr₀.₅O₂ and ZrO₂ on one electrode, beyond the usual shift between those films, 30% of the barriers differed by over 0.25 eV (14% of their mean), and the worst by 2.5 eV, which can reverse the change on switching. So such a difference may come from the face that was found, and not from the film or electrode."], "members": [{"member": "AlN", "note": "Its cell has 33 Å², with an electrode strained by up to 4%.", "r²SCAN+rVV10": 3.17, "PBEsol": 2.67, "LDA": 2.76, "RPBE": 2.75}, {"member": "Al₀.₆₇Sc₀.₃₃N", "note": "Its cell has 83 Å², with an electrode strained by up to 0%.", "r²SCAN+rVV10": 1.64, "PBEsol": 1.39, "LDA": 1.35, "RPBE": 1.48}, {"member": "Al₀.₇₅Sc₀.₂₅N", "note": "Its cell has 36 Å², with an electrode strained by up to 1%.", "r²SCAN+rVV10": 2.35, "PBEsol": 2.04, "LDA": 1.99, "RPBE": 2.14}, {"member": "Al₀.₇₅Y₀.₂₅N", "note": "Its cell has 37 Å², with an electrode strained by up to 3%.", "r²SCAN+rVV10": 1.87, "PBEsol": 1.5, "LDA": 1.56, "RPBE": 1.58}, {"member": "Al₀.₈₆Sc₀.₁₄N", "note": "Its cell has 61 Å², with an electrode strained by up to 1%.", "r²SCAN+rVV10": 2.28, "PBEsol": 1.98, "LDA": 1.93, "RPBE": 2.07}, {"member": "GaN", "note": "Its cell has 35 Å², with an electrode strained by up to 2%. The film is reconstructed at the face that the polarisation points towards, which can move a barrier by several tenths of an eV.", "r²SCAN+rVV10": 1.4, "PBEsol": 1.09, "LDA": 1.14, "RPBE": 1.16}, {"member": "ZnO", "note": "Its cell has 36 Å², with an electrode strained by up to 1%. It has doubts on carriers that may spill into the film in r²SCAN+rVV10.", "r²SCAN+rVV10": 0.33, "PBEsol": 0.04, "LDA": 0.06, "RPBE": 0.18}], "agreement": {"margin": 0.05, "all methods": {"on_each_member's_sign": {"agree": 6, "disagree": 0, "too_close_to_tell": 1}, "on_each_pair's_order": {"agree": 21, "disagree": 0}}, "PBEsol against r²SCAN+rVV10": {"on_each_member's_sign": {"agree": 6, "disagree": 0, "too_close_to_tell": 1}, "on_each_pair's_order": {"agree": 21, "disagree": 0}, "mean_difference": -0.333, "mean_absolute_difference_as_percent_of_the_mean_size": 17.9, "mean_absolute_difference_in_changes_between_members_as_percent_of_their_mean_size": 8.3}, "LDA against r²SCAN+rVV10": {"on_each_member's_sign": {"agree": 7, "disagree": 0}, "on_each_pair's_order": {"agree": 21, "disagree": 0}, "mean_difference": -0.321, "mean_absolute_difference_as_percent_of_the_mean_size": 17.3, "mean_absolute_difference_in_changes_between_members_as_percent_of_their_mean_size": 6.2}, "RPBE against r²SCAN+rVV10": {"on_each_member's_sign": {"agree": 7, "disagree": 0}, "on_each_pair's_order": {"agree": 21, "disagree": 0}, "mean_difference": -0.24, "mean_absolute_difference_as_percent_of_the_mean_size": 12.9, "mean_absolute_difference_in_changes_between_members_as_percent_of_their_mean_size": 9.9}}}, {"quantity": "the electron barrier at the top electrode, with the polarisation pointing away from it, with HSE06's band edges, in eV", "methods_and_checks": ["Each is a shorted, periodic stack at 0 K, relaxed in r²SCAN+rVV10 in VASP from one domain, with interfaces that the learned potential PET-MAD proposed. The other methods are single points on that structure. The electrodes are strained onto the film, by amounts and in cells that can differ between members. An alloy is one ordered arrangement. A stack with an electrode of pure Fe, Co or Ni has collinear spin, and any other has no spin, even if it's magnetic. A barrier is the distance from the Fermi level to the film's band edge, extrapolated to its outermost cations along the straight line of the electrostatic potential at its middle's atoms, whose slope is the field. In a polar (001) fluorite that line is fitted with a tail from each face, which falls to 31% a plane, so its field is the one that the middle would have without the faces' distortions. The values with HSE06's edges are r²SCAN+rVV10's, moved by HSE06's shift of the edge in the film's bulk, so for one bulk their changes are r²SCAN+rVV10's own. These ideal interfaces miss our marks against measured ones, which are rough, oxidised and full of defects. Our 52 barriers with HSE06's edges are a mean of 0.6 eV (28%) off, counting three that we couldn't calculate as wholly wrong, and their changes between electrodes 0.47 eV (94%), with 71% of signs right. In GaN the Fermi level always came out too near the valence band, by up to 1.2 eV. In our own tests, HSE06 in the whole stack differed from its edges alone by a mean of 0.15 eV, and by up to 0.7 (25%). An electrode twice as thick moved two stacks' barriers by up to 0.07 eV (3%), and Quantum ESPRESSO matched VASP's PBEsol barriers to a mean of 0.01 eV (under 1%). Faces of nearly the same energy can have very different barriers, and the search can miss a lower one. Between HfO₂, Hf₀.₅Zr₀.₅O₂ and ZrO₂ on one electrode, beyond the usual shift between those films, 30% of the barriers differed by over 0.25 eV (14% of their mean), and the worst by 2.5 eV, which can reverse the change on switching. So such a difference may come from the face that was found, and not from the film or electrode."], "members": [{"member": "AlN", "note": "Its cell has 33 Å², with an electrode strained by up to 4%.", "HSE06's edges on r²SCAN+rVV10's line-up": 3.03}, {"member": "Al₀.₆₇Sc₀.₃₃N", "note": "Its cell has 83 Å², with an electrode strained by up to 0%.", "HSE06's edges on r²SCAN+rVV10's line-up": 1.91}, {"member": "Al₀.₇₅Sc₀.₂₅N", "note": "Its cell has 36 Å², with an electrode strained by up to 1%.", "HSE06's edges on r²SCAN+rVV10's line-up": 2.4}, {"member": "Al₀.₇₅Y₀.₂₅N", "note": "Its cell has 37 Å², with an electrode strained by up to 3%.", "HSE06's edges on r²SCAN+rVV10's line-up": 1.54}, {"member": "Al₀.₈₆Sc₀.₁₄N", "note": "Its cell has 61 Å², with an electrode strained by up to 1%.", "HSE06's edges on r²SCAN+rVV10's line-up": 2.35}, {"member": "GaN", "note": "Its cell has 35 Å², with an electrode strained by up to 2%. The film is reconstructed at the face that the polarisation points towards, which can move a barrier by several tenths of an eV.", "HSE06's edges on r²SCAN+rVV10's line-up": 1.24}, {"member": "ZnO", "note": "Its cell has 36 Å², with an electrode strained by up to 1%. It has doubts on carriers that may spill into the film in r²SCAN+rVV10.", "HSE06's edges on r²SCAN+rVV10's line-up": -0.08}]}, {"quantity": "the electron barrier at the top electrode, with the polarisation pointing away from it, in eV", "methods_and_checks": ["Each is a shorted, periodic stack at 0 K, relaxed in r²SCAN+rVV10 in VASP from one domain, with interfaces that the learned potential PET-MAD proposed. The other methods are single points on that structure. The electrodes are strained onto the film, by amounts and in cells that can differ between members. An alloy is one ordered arrangement. A stack with an electrode of pure Fe, Co or Ni has collinear spin, and any other has no spin, even if it's magnetic. A barrier is the distance from the Fermi level to the film's band edge, extrapolated to its outermost cations along the straight line of the electrostatic potential at its middle's atoms, whose slope is the field. In a polar (001) fluorite that line is fitted with a tail from each face, which falls to 31% a plane, so its field is the one that the middle would have without the faces' distortions. These ideal interfaces miss our marks against measured ones, which are rough, oxidised and full of defects. Our 52 barriers with HSE06's edges are a mean of 0.6 eV (28%) off, counting three that we couldn't calculate as wholly wrong, and their changes between electrodes 0.47 eV (94%), with 71% of signs right. In GaN the Fermi level always came out too near the valence band, by up to 1.2 eV. In our own tests, HSE06 in the whole stack differed from its edges alone by a mean of 0.15 eV, and by up to 0.7 (25%). An electrode twice as thick moved two stacks' barriers by up to 0.07 eV (3%), and Quantum ESPRESSO matched VASP's PBEsol barriers to a mean of 0.01 eV (under 1%). Faces of nearly the same energy can have very different barriers, and the search can miss a lower one. Between HfO₂, Hf₀.₅Zr₀.₅O₂ and ZrO₂ on one electrode, beyond the usual shift between those films, 30% of the barriers differed by over 0.25 eV (14% of their mean), and the worst by 2.5 eV, which can reverse the change on switching. So such a difference may come from the face that was found, and not from the film or electrode."], "members": [{"member": "AlN", "note": "Its cell has 33 Å², with an electrode strained by up to 4%.", "r²SCAN+rVV10": 2.94, "PBEsol": 2.44, "LDA": 2.56, "RPBE": 2.5}, {"member": "Al₀.₆₇Sc₀.₃₃N", "note": "Its cell has 83 Å², with an electrode strained by up to 0%.", "r²SCAN+rVV10": 1.58, "PBEsol": 1.29, "LDA": 1.26, "RPBE": 1.38}, {"member": "Al₀.₇₅Sc₀.₂₅N", "note": "Its cell has 36 Å², with an electrode strained by up to 1%.", "r²SCAN+rVV10": 2.07, "PBEsol": 1.76, "LDA": 1.73, "RPBE": 1.85}, {"member": "Al₀.₇₅Y₀.₂₅N", "note": "Its cell has 37 Å², with an electrode strained by up to 3%.", "r²SCAN+rVV10": 1.45, "PBEsol": 1.12, "LDA": 1.2, "RPBE": 1.18}, {"member": "Al₀.₈₆Sc₀.₁₄N", "note": "Its cell has 61 Å², with an electrode strained by up to 1%.", "r²SCAN+rVV10": 2.03, "PBEsol": 1.73, "LDA": 1.7, "RPBE": 1.81}, {"member": "GaN", "note": "Its cell has 35 Å², with an electrode strained by up to 2%. The film is reconstructed at the face that the polarisation points towards, which can move a barrier by several tenths of an eV.", "r²SCAN+rVV10": 0.87, "PBEsol": 0.62, "LDA": 0.69, "RPBE": 0.66}, {"member": "ZnO", "note": "Its cell has 36 Å², with an electrode strained by up to 1%. It has doubts on carriers that may spill into the film in r²SCAN+rVV10.", "r²SCAN+rVV10": -0.52, "PBEsol": -0.62, "LDA": -0.59, "RPBE": -0.54}], "agreement": {"margin": 0.05, "all methods": {"on_each_member's_sign": {"agree": 7, "disagree": 0}, "on_each_pair's_order": {"agree": 20, "disagree": 0, "too_close_to_tell": 1}}, "PBEsol against r²SCAN+rVV10": {"on_each_member's_sign": {"agree": 7, "disagree": 0}, "on_each_pair's_order": {"agree": 20, "disagree": 0, "too_close_to_tell": 1}, "mean_difference": -0.297, "mean_absolute_difference_as_percent_of_the_mean_size": 18.2, "mean_absolute_difference_in_changes_between_members_as_percent_of_their_mean_size": 10.3}, "LDA against r²SCAN+rVV10": {"on_each_member's_sign": {"agree": 7, "disagree": 0}, "on_each_pair's_order": {"agree": 20, "disagree": 0, "too_close_to_tell": 1}, "mean_difference": -0.267, "mean_absolute_difference_as_percent_of_the_mean_size": 16.3, "mean_absolute_difference_in_changes_between_members_as_percent_of_their_mean_size": 10.0}, "RPBE against r²SCAN+rVV10": {"on_each_member's_sign": {"agree": 7, "disagree": 0}, "on_each_pair's_order": {"agree": 20, "disagree": 0, "too_close_to_tell": 1}, "mean_difference": -0.226, "mean_absolute_difference_as_percent_of_the_mean_size": 13.8, "mean_absolute_difference_in_changes_between_members_as_percent_of_their_mean_size": 10.6}}}, {"quantity": "the upward polarisation in the film's middle, as a share of the bulk's at the same strain, after relaxing from the upward state", "methods_and_checks": ["Each is a shorted, periodic stack at 0 K, relaxed in r²SCAN+rVV10 in VASP from one domain, with interfaces that the learned potential PET-MAD proposed. The other methods are single points on that structure. The electrodes are strained onto the film, by amounts and in cells that can differ between members. An alloy is one ordered arrangement. A stack with an electrode of pure Fe, Co or Ni has collinear spin, and any other has no spin, even if it's magnetic. The barriers' changes on switching also miss our mark. Eight are a mean of 0.7 eV (130%) from measured ones, which is worse than guessing no change. SrRuO₃'s screening length on BaTiO₃ is 2.1 and 3.4 times two measured ones. An electrode twice as thick moved two stacks' changes by 0.05 eV (14 and 10%). Faces of nearly the same energy can have very different barriers, and the search can miss a lower one. Between HfO₂, Hf₀.₅Zr₀.₅O₂ and ZrO₂ on one electrode, beyond the usual shift between those films, 30% of the barriers differed by over 0.25 eV (14% of their mean), and the worst by 2.5 eV, which can reverse the change on switching. So such a difference may come from the face that was found, and not from the film or electrode."], "members": [{"member": "AlN", "note": "Its cell has 33 Å², with an electrode strained by up to 4%.", "r²SCAN+rVV10": 1.0}, {"member": "Al₀.₆₇Sc₀.₃₃N", "note": "Its cell has 83 Å², with an electrode strained by up to 0%.", "r²SCAN+rVV10": 1.01}, {"member": "Al₀.₇₅Sc₀.₂₅N", "note": "Its cell has 36 Å², with an electrode strained by up to 1%.", "r²SCAN+rVV10": 1.01}, {"member": "Al₀.₇₅Y₀.₂₅N", "note": "Its cell has 37 Å², with an electrode strained by up to 3%.", "r²SCAN+rVV10": 1.01}, {"member": "Al₀.₈₆Sc₀.₁₄N", "note": "Its cell has 61 Å², with an electrode strained by up to 1%.", "r²SCAN+rVV10": 1.01}, {"member": "GaN", "note": "Its cell has 35 Å², with an electrode strained by up to 2%. The film is reconstructed at the face that the polarisation points towards, which can move a barrier by several tenths of an eV.", "r²SCAN+rVV10": 1.01}, {"member": "ZnO", "note": "Its cell has 36 Å², with an electrode strained by up to 1%. It has doubts on carriers that may spill into the film in r²SCAN+rVV10.", "r²SCAN+rVV10": 1.03}]}, {"quantity": "the top electrode's electron barrier with the polarisation pointing away from it, less that with it pointing towards it, in eV", "methods_and_checks": ["Each is a shorted, periodic stack at 0 K, relaxed in r²SCAN+rVV10 in VASP from one domain, with interfaces that the learned potential PET-MAD proposed. The other methods are single points on that structure. The electrodes are strained onto the film, by amounts and in cells that can differ between members. An alloy is one ordered arrangement. A stack with an electrode of pure Fe, Co or Ni has collinear spin, and any other has no spin, even if it's magnetic. A barrier is the distance from the Fermi level to the film's band edge, extrapolated to its outermost cations along the straight line of the electrostatic potential at its middle's atoms, whose slope is the field. In a polar (001) fluorite that line is fitted with a tail from each face, which falls to 31% a plane, so its field is the one that the middle would have without the faces' distortions. A cubic electrode on a perovskite starts from one registry in both polarities, and otherwise each polarity has its own lowest interfaces. A change in their bonding can outweigh the imperfect screening, and reverse the sign. The barriers' changes on switching also miss our mark. Eight are a mean of 0.7 eV (130%) from measured ones, which is worse than guessing no change. SrRuO₃'s screening length on BaTiO₃ is 2.1 and 3.4 times two measured ones. An electrode twice as thick moved two stacks' changes by 0.05 eV (14 and 10%). Faces of nearly the same energy can have very different barriers, and the search can miss a lower one. Between HfO₂, Hf₀.₅Zr₀.₅O₂ and ZrO₂ on one electrode, beyond the usual shift between those films, 30% of the barriers differed by over 0.25 eV (14% of their mean), and the worst by 2.5 eV, which can reverse the change on switching. So such a difference may come from the face that was found, and not from the film or electrode."], "members": [{"member": "AlN", "note": "Its cell has 33 Å², with an electrode strained by up to 4%.", "r²SCAN+rVV10": -0.23, "PBEsol": -0.23, "LDA": -0.2, "RPBE": -0.25}, {"member": "Al₀.₆₇Sc₀.₃₃N", "note": "Its cell has 83 Å², with an electrode strained by up to 0%.", "r²SCAN+rVV10": -0.07, "PBEsol": -0.1, "LDA": -0.09, "RPBE": -0.1}, {"member": "Al₀.₇₅Sc₀.₂₅N", "note": "Its cell has 36 Å², with an electrode strained by up to 1%.", "r²SCAN+rVV10": -0.28, "PBEsol": -0.28, "LDA": -0.26, "RPBE": -0.29}, {"member": "Al₀.₇₅Y₀.₂₅N", "note": "Its cell has 37 Å², with an electrode strained by up to 3%.", "r²SCAN+rVV10": -0.42, "PBEsol": -0.38, "LDA": -0.35, "RPBE": -0.4}, {"member": "Al₀.₈₆Sc₀.₁₄N", "note": "Its cell has 61 Å², with an electrode strained by up to 1%.", "r²SCAN+rVV10": -0.25, "PBEsol": -0.25, "LDA": -0.23, "RPBE": -0.26}, {"member": "GaN", "note": "Its cell has 35 Å², with an electrode strained by up to 2%. The film is reconstructed at the face that the polarisation points towards, which can move a barrier by several tenths of an eV.", "r²SCAN+rVV10": -0.53, "PBEsol": -0.48, "LDA": -0.45, "RPBE": -0.51}, {"member": "ZnO", "note": "Its cell has 36 Å², with an electrode strained by up to 1%. It has doubts on carriers that may spill into the film in r²SCAN+rVV10.", "r²SCAN+rVV10": -0.85, "PBEsol": -0.66, "LDA": -0.65, "RPBE": -0.72}], "agreement": {"margin": 0.05, "all methods": {"on_each_member's_sign": {"agree": 7, "disagree": 0}, "on_each_pair's_order": {"agree": 18, "disagree": 0, "too_close_to_tell": 3}}, "PBEsol against r²SCAN+rVV10": {"on_each_member's_sign": {"agree": 7, "disagree": 0}, "on_each_pair's_order": {"agree": 18, "disagree": 0, "too_close_to_tell": 3}, "mean_difference": 0.0357, "mean_absolute_difference_as_percent_of_the_mean_size": 11.8, "mean_absolute_difference_in_changes_between_members_as_percent_of_their_mean_size": 25.7}, "LDA against r²SCAN+rVV10": {"on_each_member's_sign": {"agree": 7, "disagree": 0}, "on_each_pair's_order": {"agree": 18, "disagree": 0, "too_close_to_tell": 3}, "mean_difference": 0.0571, "mean_absolute_difference_as_percent_of_the_mean_size": 16.7, "mean_absolute_difference_in_changes_between_members_as_percent_of_their_mean_size": 26.7}, "RPBE against r²SCAN+rVV10": {"on_each_member's_sign": {"agree": 7, "disagree": 0}, "on_each_pair's_order": {"agree": 18, "disagree": 0, "too_close_to_tell": 3}, "mean_difference": 0.0143, "mean_absolute_difference_as_percent_of_the_mean_size": 9.1, "mean_absolute_difference_in_changes_between_members_as_percent_of_their_mean_size": 19.0}}}, {"quantity": "the top electrode's effective screening length, in Å", "methods_and_checks": ["Each is a shorted, periodic stack at 0 K, relaxed in r²SCAN+rVV10 in VASP from one domain, with interfaces that the learned potential PET-MAD proposed. The other methods are single points on that structure. The electrodes are strained onto the film, by amounts and in cells that can differ between members. An alloy is one ordered arrangement. A stack with an electrode of pure Fe, Co or Ni has collinear spin, and any other has no spin, even if it's magnetic. A barrier is the distance from the Fermi level to the film's band edge, extrapolated to its outermost cations along the straight line of the electrostatic potential at its middle's atoms, whose slope is the field. In a polar (001) fluorite that line is fitted with a tail from each face, which falls to 31% a plane, so its field is the one that the middle would have without the faces' distortions. The effective screening length is ε₀ times the barrier's change on switching, over the displacement field's. A cubic electrode on a perovskite starts from one registry in both polarities, and otherwise each polarity has its own lowest interfaces. A change in their bonding can outweigh the imperfect screening, and reverse the sign. The barriers' changes on switching also miss our mark. Eight are a mean of 0.7 eV (130%) from measured ones, which is worse than guessing no change. SrRuO₃'s screening length on BaTiO₃ is 2.1 and 3.4 times two measured ones. An electrode twice as thick moved two stacks' changes by 0.05 eV (14 and 10%). Faces of nearly the same energy can have very different barriers, and the search can miss a lower one. Between HfO₂, Hf₀.₅Zr₀.₅O₂ and ZrO₂ on one electrode, beyond the usual shift between those films, 30% of the barriers differed by over 0.25 eV (14% of their mean), and the worst by 2.5 eV, which can reverse the change on switching. So such a difference may come from the face that was found, and not from the film or electrode."], "members": [{"member": "AlN", "note": "Its cell has 33 Å², with an electrode strained by up to 4%.", "r²SCAN+rVV10": -0.008}, {"member": "Al₀.₆₇Sc₀.₃₃N", "note": "Its cell has 83 Å², with an electrode strained by up to 0%.", "r²SCAN+rVV10": -0.003}, {"member": "Al₀.₇₅Sc₀.₂₅N", "note": "Its cell has 36 Å², with an electrode strained by up to 1%.", "r²SCAN+rVV10": -0.011}, {"member": "Al₀.₇₅Y₀.₂₅N", "note": "Its cell has 37 Å², with an electrode strained by up to 3%.", "r²SCAN+rVV10": -0.016}, {"member": "Al₀.₈₆Sc₀.₁₄N", "note": "Its cell has 61 Å², with an electrode strained by up to 1%.", "r²SCAN+rVV10": -0.009}, {"member": "GaN", "note": "Its cell has 35 Å², with an electrode strained by up to 2%. The film is reconstructed at the face that the polarisation points towards, which can move a barrier by several tenths of an eV.", "r²SCAN+rVV10": -0.017}, {"member": "ZnO", "note": "Its cell has 36 Å², with an electrode strained by up to 1%. It has doubts on carriers that may spill into the film in r²SCAN+rVV10.", "r²SCAN+rVV10": -0.042}]}, {"quantity": "the field along the polarisation, in MV/cm", "methods_and_checks": ["Each is a shorted, periodic stack at 0 K, relaxed in r²SCAN+rVV10 in VASP from one domain, with interfaces that the learned potential PET-MAD proposed. The other methods are single points on that structure. The electrodes are strained onto the film, by amounts and in cells that can differ between members. An alloy is one ordered arrangement. A stack with an electrode of pure Fe, Co or Ni has collinear spin, and any other has no spin, even if it's magnetic. A barrier is the distance from the Fermi level to the film's band edge, extrapolated to its outermost cations along the straight line of the electrostatic potential at its middle's atoms, whose slope is the field. In a polar (001) fluorite that line is fitted with a tail from each face, which falls to 31% a plane, so its field is the one that the middle would have without the faces' distortions. A cubic electrode on a perovskite starts from one registry in both polarities, and otherwise each polarity has its own lowest interfaces. A change in their bonding can outweigh the imperfect screening, and reverse the sign. The barriers' changes on switching also miss our mark. Eight are a mean of 0.7 eV (130%) from measured ones, which is worse than guessing no change. SrRuO₃'s screening length on BaTiO₃ is 2.1 and 3.4 times two measured ones. An electrode twice as thick moved two stacks' changes by 0.05 eV (14 and 10%). Faces of nearly the same energy can have very different barriers, and the search can miss a lower one. Between HfO₂, Hf₀.₅Zr₀.₅O₂ and ZrO₂ on one electrode, beyond the usual shift between those films, 30% of the barriers differed by over 0.25 eV (14% of their mean), and the worst by 2.5 eV, which can reverse the change on switching. So such a difference may come from the face that was found, and not from the film or electrode."], "members": [{"member": "AlN", "note": "Its cell has 33 Å², with an electrode strained by up to 4%.", "r²SCAN+rVV10": 1.34, "PBEsol": 1.32, "LDA": 1.15, "RPBE": 1.41}, {"member": "Al₀.₆₇Sc₀.₃₃N", "note": "Its cell has 83 Å², with an electrode strained by up to 0%.", "r²SCAN+rVV10": 0.39, "PBEsol": 0.59, "LDA": 0.51, "RPBE": 0.58}, {"member": "Al₀.₇₅Sc₀.₂₅N", "note": "Its cell has 36 Å², with an electrode strained by up to 1%.", "r²SCAN+rVV10": 1.61, "PBEsol": 1.6, "LDA": 1.46, "RPBE": 1.66}, {"member": "Al₀.₇₅Y₀.₂₅N", "note": "Its cell has 37 Å², with an electrode strained by up to 3%.", "r²SCAN+rVV10": 2.35, "PBEsol": 2.11, "LDA": 1.96, "RPBE": 2.21}, {"member": "Al₀.₈₆Sc₀.₁₄N", "note": "Its cell has 61 Å², with an electrode strained by up to 1%.", "r²SCAN+rVV10": 1.43, "PBEsol": 1.44, "LDA": 1.29, "RPBE": 1.51}, {"member": "GaN", "note": "Its cell has 35 Å², with an electrode strained by up to 2%. The film is reconstructed at the face that the polarisation points towards, which can move a barrier by several tenths of an eV.", "r²SCAN+rVV10": 2.93, "PBEsol": 2.63, "LDA": 2.49, "RPBE": 2.79}, {"member": "ZnO", "note": "Its cell has 36 Å², with an electrode strained by up to 1%. It has doubts on carriers that may spill into the film in r²SCAN+rVV10.", "r²SCAN+rVV10": 4.63, "PBEsol": 3.63, "LDA": 3.56, "RPBE": 3.93}], "agreement": {"margin": 0.3, "all methods": {"on_each_member's_sign": {"agree": 7, "disagree": 0}, "on_each_pair's_order": {"agree": 18, "disagree": 0, "too_close_to_tell": 3}}, "PBEsol against r²SCAN+rVV10": {"on_each_member's_sign": {"agree": 7, "disagree": 0}, "on_each_pair's_order": {"agree": 18, "disagree": 0, "too_close_to_tell": 3}, "mean_difference": -0.194, "mean_absolute_difference_as_percent_of_the_mean_size": 12.1, "mean_absolute_difference_in_changes_between_members_as_percent_of_their_mean_size": 26.5}, "LDA against r²SCAN+rVV10": {"on_each_member's_sign": {"agree": 7, "disagree": 0}, "on_each_pair's_order": {"agree": 18, "disagree": 0, "too_close_to_tell": 3}, "mean_difference": -0.323, "mean_absolute_difference_as_percent_of_the_mean_size": 17.0, "mean_absolute_difference_in_changes_between_members_as_percent_of_their_mean_size": 26.2}, "RPBE against r²SCAN+rVV10": {"on_each_member's_sign": {"agree": 7, "disagree": 0}, "on_each_pair's_order": {"agree": 18, "disagree": 0, "too_close_to_tell": 3}, "mean_difference": -0.0843, "mean_absolute_difference_as_percent_of_the_mean_size": 9.3, "mean_absolute_difference_in_changes_between_members_as_percent_of_their_mean_size": 19.7}}}]}